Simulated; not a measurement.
{"series": "Ions by the loss of NH2 from TiCl₄₋ₙ(NH2)ₙ, in the gas", "what_changes": "the number of Cl ligands that NH2 replaces, n", "about": "These values are gathered from the members' own records, and the series may have further members that aren't given here. A pair of members is compared in the methods that have both. The methods disagree on it if two put it in opposite orders, each by more than any stated margin, and it's otherwise too close to tell if one is within that margin. Signs are counted likewise. A percentage is null where the mean size is within the margin. Agreement between methods doesn't show that they're right.", "quantities": [{"quantity": "the threshold at 0 K of dissociative attachment, with the electron on what is lost, in eV", "methods_and_checks": ["A threshold is the least energy that an electron has to bring for the parts at rest, with no barrier or resonance calculated, and a negative one means that the step gives out energy. Single points in PySCF, in a triple-zeta basis with diffuse functions (quadruple zeta for CCSD(T)), on ωB97X-D3(BJ) structures, with a shared spin–orbit shift and, unless the value is vertical, zero-point energy. A member may never have been made. Each ion has the lowest form that any start reached. Other isomers weren't searched for, and may lie lower. Thresholds of attachment aren't checked against measurements."], "members": [{"member": "e⁻ + TiCl3(NH2) → TiCl3 + NH2⁻", "ωB97M-V": 2.53, "PBE0-D3(BJ)": 2.74, "r²SCAN-D4": 2.96, "B2GP-PLYP-D3(BJ)": 2.87, "CCSD(T)": 2.82}, {"member": "e⁻ + TiCl2(NH2)2 → TiCl2(NH2) + NH2⁻", "ωB97M-V": 2.6, "PBE0-D3(BJ)": 2.79, "r²SCAN-D4": 2.98, "B2GP-PLYP-D3(BJ)": 2.89, "CCSD(T)": 2.88}, {"member": "e⁻ + TiCl(NH2)3 → TiCl(NH2)2 + NH2⁻", "ωB97M-V": 2.75, "PBE0-D3(BJ)": 2.91, "r²SCAN-D4": 3.08, "B2GP-PLYP-D3(BJ)": 3.01, "CCSD(T)": 3.01}, {"member": "e⁻ + Ti(NH2)4 → Ti(NH2)3 + NH2⁻", "ωB97M-V": 2.85, "PBE0-D3(BJ)": 2.98, "r²SCAN-D4": 3.12, "B2GP-PLYP-D3(BJ)": 3.08, "CCSD(T)": 3.07}], "agreement": {"margin": 0.05, "all methods": {"on_each_member's_sign": {"agree": 4, "disagree": 0}, "on_each_pair's_order": {"agree": 4, "disagree": 0, "too_close_to_tell": 2}}, "PBE0-D3(BJ) against ωB97M-V": {"on_each_member's_sign": {"agree": 4, "disagree": 0}, "on_each_pair's_order": {"agree": 5, "disagree": 0, "too_close_to_tell": 1}, "mean_difference": 0.173, "mean_absolute_difference_as_percent_of_the_mean_size": 6.4, "mean_absolute_difference_in_changes_between_members_as_percent_of_their_mean_size": 24.3}, "r²SCAN-D4 against ωB97M-V": {"on_each_member's_sign": {"agree": 4, "disagree": 0}, "on_each_pair's_order": {"agree": 4, "disagree": 0, "too_close_to_tell": 2}, "mean_difference": 0.353, "mean_absolute_difference_as_percent_of_the_mean_size": 13.1, "mean_absolute_difference_in_changes_between_members_as_percent_of_their_mean_size": 47.7}, "B2GP-PLYP-D3(BJ) against ωB97M-V": {"on_each_member's_sign": {"agree": 4, "disagree": 0}, "on_each_pair's_order": {"agree": 5, "disagree": 0, "too_close_to_tell": 1}, "mean_difference": 0.28, "mean_absolute_difference_as_percent_of_the_mean_size": 10.4, "mean_absolute_difference_in_changes_between_members_as_percent_of_their_mean_size": 32.4}, "CCSD(T) against ωB97M-V": {"on_each_member's_sign": {"agree": 4, "disagree": 0}, "on_each_pair's_order": {"agree": 6, "disagree": 0}, "mean_difference": 0.262, "mean_absolute_difference_as_percent_of_the_mean_size": 9.8, "mean_absolute_difference_in_changes_between_members_as_percent_of_their_mean_size": 20.7}}}, {"quantity": "the threshold at 0 K of dissociative ionisation, in eV", "methods_and_checks": ["A threshold is the least energy that an electron has to bring for the parts at rest, with no barrier or resonance calculated, and a negative one means that the step gives out energy. Single points in PySCF, in a triple-zeta basis with diffuse functions (quadruple zeta for CCSD(T)), on ωB97X-D3(BJ) structures, with a shared spin–orbit shift and, unless the value is vertical, zero-point energy. A member may never have been made. Each ion has the lowest form that any start reached. Other isomers weren't searched for, and may lie lower. The check that follows covers only the members that are marked as within it. On 16 measured thresholds of dissociative ionisation (of halomethanes, three hydrides and three carbonyls), ωB97M-V is off by a mean of 0.25 eV (2.1%), which passes the limit of 3% that was set beforehand, as do its trends."], "members": [{"member": "e⁻ + TiCl3(NH2) → TiCl3⁺ + NH2 + 2 e⁻", "ωB97M-V": 12.38, "PBE0-D3(BJ)": 12.26, "r²SCAN-D4": 12.16, "B2GP-PLYP-D3(BJ)": 12.27, "CCSD(T)": 12.4}, {"member": "e⁻ + TiCl2(NH2)2 → TiCl2(NH2)⁺ + NH2 + 2 e⁻", "ωB97M-V": 11.53, "PBE0-D3(BJ)": 11.42, "r²SCAN-D4": 11.35, "B2GP-PLYP-D3(BJ)": 11.45, "CCSD(T)": 11.6}, {"member": "e⁻ + TiCl(NH2)3 → TiCl(NH2)2⁺ + NH2 + 2 e⁻", "ωB97M-V": 10.79, "PBE0-D3(BJ)": 10.68, "r²SCAN-D4": 10.62, "B2GP-PLYP-D3(BJ)": 10.74, "CCSD(T)": 10.91}, {"member": "e⁻ + Ti(NH2)4 → Ti(NH2)3⁺ + NH2 + 2 e⁻", "ωB97M-V": 10.01, "PBE0-D3(BJ)": 9.89, "r²SCAN-D4": 9.84, "B2GP-PLYP-D3(BJ)": 9.99, "CCSD(T)": 10.18}], "agreement": {"margin": 0.05, "all methods": {"on_each_member's_sign": {"agree": 4, "disagree": 0}, "on_each_pair's_order": {"agree": 6, "disagree": 0}}, "PBE0-D3(BJ) against ωB97M-V": {"on_each_member's_sign": {"agree": 4, "disagree": 0}, "on_each_pair's_order": {"agree": 6, "disagree": 0}, "mean_difference": -0.115, "mean_absolute_difference_as_percent_of_the_mean_size": 1.0, "mean_absolute_difference_in_changes_between_members_as_percent_of_their_mean_size": 0.5}, "r²SCAN-D4 against ωB97M-V": {"on_each_member's_sign": {"agree": 4, "disagree": 0}, "on_each_pair's_order": {"agree": 6, "disagree": 0}, "mean_difference": -0.185, "mean_absolute_difference_as_percent_of_the_mean_size": 1.7, "mean_absolute_difference_in_changes_between_members_as_percent_of_their_mean_size": 2.0}, "B2GP-PLYP-D3(BJ) against ωB97M-V": {"on_each_member's_sign": {"agree": 4, "disagree": 0}, "on_each_pair's_order": {"agree": 6, "disagree": 0}, "mean_difference": -0.065, "mean_absolute_difference_as_percent_of_the_mean_size": 0.6, "mean_absolute_difference_in_changes_between_members_as_percent_of_their_mean_size": 3.8}, "CCSD(T) against ωB97M-V": {"on_each_member's_sign": {"agree": 4, "disagree": 0}, "on_each_pair's_order": {"agree": 6, "disagree": 0}, "mean_difference": 0.095, "mean_absolute_difference_as_percent_of_the_mean_size": 0.8, "mean_absolute_difference_in_changes_between_members_as_percent_of_their_mean_size": 6.4}}}, {"quantity": "the threshold at 0 K of dissociative attachment, with the electron on what remains, in eV", "methods_and_checks": ["A threshold is the least energy that an electron has to bring for the parts at rest, with no barrier or resonance calculated, and a negative one means that the step gives out energy. Single points in PySCF, in a triple-zeta basis with diffuse functions (quadruple zeta for CCSD(T)), on ωB97X-D3(BJ) structures, with a shared spin–orbit shift and, unless the value is vertical, zero-point energy. A member may never have been made. Each ion has the lowest form that any start reached. Other isomers weren't searched for, and may lie lower. Thresholds of attachment aren't checked against measurements."], "members": [{"member": "e⁻ + TiCl3(NH2) → TiCl3⁻ + NH2", "note": "ωB97M-V is 0.57 eV from CCSD(T) for this value, so the main value is unsure. CCSD(T) is unsure, since its triples move it by 0.92 eV for this value.", "ωB97M-V": 1.02, "PBE0-D3(BJ)": 1.24, "r²SCAN-D4": 1.66, "B2GP-PLYP-D3(BJ)": 1.51, "CCSD(T)": 1.59}, {"member": "e⁻ + TiCl2(NH2)2 → TiCl2(NH2)⁻ + NH2", "note": "ωB97M-V is 0.48 eV from CCSD(T) for this value, so the main value is unsure. CCSD(T) is unsure, since its triples move it by 0.79 eV for this value.", "ωB97M-V": 1.95, "PBE0-D3(BJ)": 2.1, "r²SCAN-D4": 2.44, "B2GP-PLYP-D3(BJ)": 2.36, "CCSD(T)": 2.44}, {"member": "e⁻ + TiCl(NH2)3 → TiCl(NH2)2⁻ + NH2", "note": "ωB97M-V is 0.40 eV from CCSD(T) for this value, so the main value is unsure. CCSD(T) is unsure, since its triples move it by 0.67 eV for this value. Its own record has more doubts.", "ωB97M-V": 2.85, "PBE0-D3(BJ)": 2.93, "r²SCAN-D4": 3.21, "B2GP-PLYP-D3(BJ)": 3.18, "CCSD(T)": 3.25}, {"member": "e⁻ + Ti(NH2)4 → Ti(NH2)3⁻ + NH2", "note": "The methods disagree on the spin of Ti(NH2)3⁻: the triplet is lower in PBE0-D3(BJ) and B2GP-PLYP-D3(BJ), by up to 0.10 eV. The relaxed Ti(NH2)3⁻ is taken as the singlet in every method. In ωB97M-V, Ti(NH2)3⁻ is a mixture of spins (⟨S²⟩ is 0.34, against 0.00 for a pure singlet), and no energy is corrected for that.", "ωB97M-V": 3.66, "PBE0-D3(BJ)": 3.73, "r²SCAN-D4": 3.8, "B2GP-PLYP-D3(BJ)": 3.95, "CCSD(T)": 3.86}], "agreement": {"margin": 0.05, "all methods": {"on_each_member's_sign": {"agree": 4, "disagree": 0}, "on_each_pair's_order": {"agree": 6, "disagree": 0}}, "PBE0-D3(BJ) against ωB97M-V": {"on_each_member's_sign": {"agree": 4, "disagree": 0}, "on_each_pair's_order": {"agree": 6, "disagree": 0}, "mean_difference": 0.13, "mean_absolute_difference_as_percent_of_the_mean_size": 5.5, "mean_absolute_difference_in_changes_between_members_as_percent_of_their_mean_size": 5.9}, "r²SCAN-D4 against ωB97M-V": {"on_each_member's_sign": {"agree": 4, "disagree": 0}, "on_each_pair's_order": {"agree": 6, "disagree": 0}, "mean_difference": 0.407, "mean_absolute_difference_as_percent_of_the_mean_size": 17.2, "mean_absolute_difference_in_changes_between_members_as_percent_of_their_mean_size": 18.5}, "B2GP-PLYP-D3(BJ) against ωB97M-V": {"on_each_member's_sign": {"agree": 4, "disagree": 0}, "on_each_pair's_order": {"agree": 6, "disagree": 0}, "mean_difference": 0.38, "mean_absolute_difference_as_percent_of_the_mean_size": 16.0, "mean_absolute_difference_in_changes_between_members_as_percent_of_their_mean_size": 7.7}, "CCSD(T) against ωB97M-V": {"on_each_member's_sign": {"agree": 4, "disagree": 0}, "on_each_pair's_order": {"agree": 6, "disagree": 0}, "mean_difference": 0.415, "mean_absolute_difference_as_percent_of_the_mean_size": 17.5, "mean_absolute_difference_in_changes_between_members_as_percent_of_their_mean_size": 13.6}}}]}